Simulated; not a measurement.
{"material": "HfPt₃ on InP(001)", "family": "metallic compounds on III–V and II–VI semiconductors", "design": {"semiconductor": "InP", "face": "(001)", "contact": "HfPt3"}, "name": "HfPt₃ on InP(001)", "semiconductor": "InP", "semiconductor_face": "(001)", "contact": "HfPt3", "contact_structure": "relaxed from COD 1523507", "contact_space_group": "P6_3/mmc", "spin": "none, so any magnetic order is left out", "terminating_element": null, "segregated_element": null, "method": "Periodic cells of alternating semiconductor and contact, each with two interfaces and its own orientation of the contact, which takes the strain. The learned potential PET-MAD chose each cell's endings and arrangement. Our DFT code then relaxed all but the semiconductor's middle in r²SCAN (PAW, 480 eV). A barrier joins r²SCAN's Fermi level to the bulk's HSE06 band edges through the electrostatic potential in that middle, with spin–orbit coupling in the valence edge. It and the interface energy are means of the cell's two interfaces. The interface energy is against the bulk semiconductor and the strained contact, whose strain energy is the learned potential's, at the chemical potentials given, which are in the middle of any range that is left free, and against the pure element for any added atoms. That with no reservoir has each cell at the potentials that favour it least, of those that the two crystals allow. A relaxation has settled once its forces are under 0.12 eV/Å and the next step promises under 0.03 eV, or once they are under 0.35 eV/Å and two steps have gained under 0.03 eV.", "check_against_measurements": {"summary": "This method failed its comparison with measurements on such contacts. Against 47 published barriers of cleanly laid contacts on III–V crystals, nearly all pure metals and two on an antimony-covered face, it was 0.30 eV off (root mean square), and 0.19 eV too low on average. The difference between two contacts on one crystal was 0.22 eV off, which is worse than the 0.17 eV of predicting none, though the difference between two semiconductors under one metal did beat that. These compounds, the ordered alloys and interface energies are unchecked. So these values are this method's, and aren't known to be a real contact's.", "properties": {}}, "notes": ["every interface is clean and at 0 K; the search lets the outer 3 to 4 Å of each crystal mix, which for a reactive metal can take up most or all of the contact, as that may be only 11 Å thick", "the search is short and can miss the lowest arrangement, and the barriers have no image lowering or band bending", "the k-mesh is shifted to leave out the zone's centre, so states at a band's very edge aren't sampled; a negative barrier means that the Fermi level lies in the band, and its size is rough", "VASP supplied the band edges' small steps from the k-mesh to the true extrema, and the spin–orbit shift"], "caution": "Some of these results are doubtful; see the notes after them.", "electron_barrier_eV": 0.36, "hole_barrier_eV": 0.98, "hse06_band_gap_eV": 1.34, "interface_energy_J_per_m2": 1.11, "interface_energy_with_no_reservoir_J_per_m2": 1.43, "values_are": "means over the cells", "cells_without_a_result": 0, "barrier_standard_error_eV": 0.1, "barrier_standard_error_is": "from the 0.14 eV by which such a contact's cells usually scatter", "chemical_potentials_against_the_elements_eV": {"In": -0.38, "P": -0.38, "Hf": -2.3, "Pt": -0.77}, "cells": [{"contact_face": "(0001)", "contact_strains_percent": [4.2, 0.3], "area_angstrom2": 87.1, "formula": "Hf21In40P45Pt63", "electron_barrier_eV": 0.34, "hole_barrier_eV": 1.0, "interface_energy_J_per_m2": 1.14, "k_mesh": [6, 2, 1], "largest_force_eV_per_angstrom": 0.086, "relaxation_settled": true, "thickest_mixed_layer_angstrom": 0.0, "contact_atoms": 84, "contact_atoms_over_3.6_angstrom_from_the_semiconductors": 60, "structure_from_the_learned_potential": {"lattice_angstrom": [[4.174, 4.174, 0.0], [-12.523, 8.349, 0.0], [-4.876, 0.685, 41.077]], "species": ["Pt", "Pt", "Pt", "Pt", "Pt", "Pt", "Pt", "Pt", "Pt", "Hf", "Hf", "Hf", "Hf", "Hf", "Pt", "Pt", "Pt", "Pt", "Pt", "Pt", "Hf", "Pt", "Pt", "Pt", "P", "P", "P", "P", "P", "In", "In", "In", "In", "In", "P", "P", "P", "P", "P", "In", "In", "In", "In", "In", "P", "P", "P", "P", "P", "In", "In", "In", "In", "In", "P", "P", "P", "P", "P", "In", "In", "In", "In", "In", "P", "P", "P", "P", "P", "In", "In", "In", "In", "In", "P", "P", "P", "P", "P", "In", "In", "In", "In", "In", "P", "P", "P", "P", "P", "In", "In", "In", "In", "In", "P", "P", "P", "P", "P", "In", "In", "In", "In", "In", "P", "P", "P", "P", "P", "Pt", "Pt", "Pt", "Pt", "Pt", "Hf", "Pt", "Pt", "Pt", "Pt", "Hf", "Hf", "Hf", "Hf", "Hf", "Pt", "Pt", "Pt", "Pt", "Pt", "Pt", "Pt", "Pt", "Pt", "Pt", "Pt", "Pt", "Pt", "Pt", "Pt", "Pt", "Pt", "Pt", "Hf", "Hf", "Hf", "Pt", "Pt", "Pt", "Pt", "Pt", "Pt", "Hf", "Hf", "Hf", "Pt", "Pt", "Pt", "Pt", "Pt", "Pt", "Pt", "Pt", "Pt", "Pt", "Pt", "Pt", "Hf", "Hf", "Hf"], "cartesian_positions_angstrom": [[0.652, 5.648, -16.072], [-1.352, 3.59, -16.058], [1.358, 2.88, -16.044], [-4.232, 4.243, -16.037], [-4.959, 6.965, -15.972], [-5.658, 9.799, -15.927], [-8.393, 10.554, -15.935], [-6.999, 4.887, -15.903], [-10.543, 8.389, -15.909], [-7.731, 7.712, -15.889], [-0.775, 0.765, -15.935], [-2.165, 6.318, -15.909], [-2.981, 3.104, -13.912], [-10.033, 10.082, -13.791], [-0.252, 2.472, -13.778], [1.807, 4.512, -13.751], [-3.838, 5.683, -13.718], [-7.145, 9.328, -13.669], [-0.977, 5.087, -13.714], [-6.576, 6.553, -13.668], [-4.446, 8.538, -13.66], [-9.319, 7.388, -13.635], [-1.626, 7.858, -13.652], [-7.959, 12.242, -13.347], [-0.397, 6.501, -11.958], [-8.309, 6.218, -11.869], [-8.17, 10.429, -11.867], [0.116, 1.452, -11.788], [-4.148, 6.771, -11.706], [-2.213, 1.972, -10.626], [-6.237, 6.302, -10.341], [-10.336, 10.383, -10.362], [-6.147, 10.446, -10.259], [-2.204, 6.298, -10.174], [-2.101, 4.053, -8.969], [2.035, 4.163, -8.956], [-10.394, 8.362, -8.805], [-6.254, 8.358, -8.798], [-6.246, 4.25, -8.781], [-0.039, 0.025, -7.433], [-4.166, 8.362, -7.336], [-8.328, 8.373, -7.322], [-0.034, 4.132, -7.438], [-4.13, 4.146, -7.379], [-0.008, 2.081, -5.922], [-8.347, 6.274, -5.881], [-8.354, 10.484, -5.91], [-0.001, 6.216, -5.933], [-4.16, 6.244, -5.908], [-6.262, 10.436, -4.428], [-2.087, 6.262, -4.428], [-6.262, 6.262, -4.428], [2.087, 2.087, -4.428], [-2.087, 2.087, -4.428], [-10.436, 8.349, -2.952], [-6.262, 4.174, -2.952], [-6.262, 8.349, -2.952], [2.087, 4.174, -2.952], [-2.087, 4.174, -2.952], [-4.174, 8.349, -1.476], [0.0, 4.174, -1.476], [-4.174, 4.174, -1.476], [-8.349, 8.349, -1.476], [0.0, 0.0, -1.476], [-8.349, 6.262, 0.0], [0.0, 6.262, 0.0], [-4.174, 6.262, 0.0], [-8.349, 10.436, 0.0], [0.0, 2.087, 0.0], [-2.087, 6.262, 1.476], [2.087, 2.087, 1.476], [-2.087, 2.087, 1.476], [-6.262, 6.262, 1.476], [-6.262, 10.436, 1.476], [-6.262, 4.174, 2.952], [2.087, 4.174, 2.952], [-2.087, 4.174, 2.952], [-6.262, 8.349, 2.952], [-10.436, 8.349, 2.952], [0.0, 4.174, 4.428], [-8.349, 8.349, 4.428], [0.0, 0.0, 4.428], [-4.174, 4.174, 4.428], [-4.174, 8.349, 4.428], [-0.014, 6.261, 5.88], [-8.305, 10.437, 5.933], [0.019, 2.073, 5.907], [-4.225, 6.267, 5.909], [-8.346, 6.269, 5.922], [2.116, 2.046, 7.38], [-6.29, 6.299, 7.433], [-6.222, 10.472, 7.439], [-2.1, 2.082, 7.333], [-2.114, 6.242, 7.32], [2.012, 4.164, 8.78], [-2.098, 4.168, 8.796], [-2.105, 8.306, 8.807], [-6.258, 8.4, 8.956], [-10.318, 8.364, 8.97], [-0.039, 0.12, 10.177], [-4.187, 4.053, 10.256], [-4.129, 8.239, 10.36], [-0.041, 4.15, 10.338], [-8.239, 8.474, 10.63], [-0.507, 2.065, 11.709], [-7.72, 6.14, 11.782], [-4.169, 6.076, 11.866], [0.05, 6.219, 11.869], [-8.594, 10.833, 11.962], [-5.986, 5.864, 13.339], [2.573, 3.706, 13.657], [-1.124, 7.221, 13.633], [-0.29, 4.479, 13.666], [-7.181, 11.41, 13.717], [-2.274, 2.352, 13.67], [-3.069, 5.051, 13.668], [0.57, 1.741, 13.722], [-6.608, 8.622, 13.743], [-8.745, 6.507, 13.77], [-3.818, 7.943, 13.79], [-9.364, 9.242, 13.919], [-0.066, 0.068, 15.921], [-7.032, 7.029, 15.926], [-1.451, 5.63, 15.89], [1.37, 4.9, 15.912], [-6.298, 4.276, 15.901], [-4.289, 6.299, 15.927], [-3.536, 3.556, 15.928], [-0.706, 2.862, 15.979], [2.006, 2.136, 16.044], [-4.975, 9.072, 16.034], [-9.859, 7.611, 16.054], [-7.741, 9.784, 16.072], [-0.964, 7.24, 18.196], [0.387, 1.673, 18.282], [-6.563, 8.604, 18.296], [-5.869, 5.824, 18.232], [-0.262, 4.478, 18.232], [-7.267, 11.416, 18.311], [-8.644, 6.537, 18.283], [-3.061, 5.161, 18.22], [2.5, 3.76, 18.268], [-3.759, 7.921, 18.252], [-2.364, 2.372, 18.235], [-9.35, 9.314, 18.339], [-5.403, 7.447, 20.522], [0.172, 6.067, 20.511], [-11.0, 8.842, 20.583], [-8.158, 8.136, 20.563], [-2.557, 6.741, 20.493], [-1.2, 1.174, 20.556], [-4.67, 4.671, 20.503], [0.882, 3.284, 20.55], [-6.086, 10.236, 20.56], [-7.462, 5.402, 20.524], [-1.878, 4.001, 20.51], [-8.877, 10.963, 20.578], [-5.852, 5.852, 22.77], [-0.269, 4.47, 22.821], [-7.283, 11.382, 22.856], [-8.646, 6.552, 22.811], [-3.041, 5.155, 22.764], [2.482, 3.744, 22.873], [-0.973, 7.235, 22.777], [0.39, 1.667, 22.853], [-6.555, 8.612, 22.826], [-3.75, 7.937, 22.752], [-2.364, 2.361, 22.808], [-9.346, 9.312, 22.862]]}, "structure_relaxed_in_r2scan": {"lattice_angstrom": [[4.174, 4.174, 0.0], [-12.523, 8.349, 0.0], [-4.875, 0.689, 41.034]], "species": ["Pt", "Pt", "Pt", "Pt", "Pt", "Pt", "Pt", "Pt", "Pt", "Hf", "Hf", "Hf", "Hf", "Hf", "Pt", "Pt", "Pt", "Pt", "Pt", "Pt", "Hf", "Pt", "Pt", "Pt", "P", "P", "P", "P", "P", "In", "In", "In", "In", "In", "P", "P", "P", "P", "P", "In", "In", "In", "In", "In", "P", "P", "P", "P", "P", "In", "In", "In", "In", "In", "P", "P", "P", "P", "P", "In", "In", "In", "In", "In", "P", "P", "P", "P", "P", "In", "In", "In", "In", "In", "P", "P", "P", "P", "P", "In", "In", "In", "In", "In", "P", "P", "P", "P", "P", "In", "In", "In", "In", "In", "P", "P", "P", "P", "P", "In", "In", "In", "In", "In", "P", "P", "P", "P", "P", "Pt", "Pt", "Pt", "Pt", "Pt", "Hf", "Pt", "Pt", "Pt", "Pt", "Hf", "Hf", "Hf", "Hf", "Hf", "Pt", "Pt", "Pt", "Pt", "Pt", "Pt", "Pt", "Pt", "Pt", "Pt", "Pt", "Pt", "Pt", "Pt", "Pt", "Pt", "Pt", "Pt", "Hf", "Hf", "Hf", "Pt", "Pt", "Pt", "Pt", "Pt", "Pt", "Hf", "Hf", "Hf", "Pt", "Pt", "Pt", "Pt", "Pt", "Pt", "Pt", "Pt", "Pt", "Pt", "Pt", "Pt", "Hf", "Hf", "Hf"], "cartesian_positions_angstrom": [[0.635, 5.628, -16.041], [-1.362, 3.606, -16.023], [1.337, 2.872, -16.03], [-4.238, 4.261, -16.01], [-4.973, 6.968, -15.962], [-5.666, 9.823, -15.935], [-8.394, 10.571, -15.936], [-6.985, 4.918, -15.919], [-10.563, 8.374, -15.91], [-7.738, 7.726, -15.876], [-0.778, 0.786, -15.943], [-2.173, 6.332, -15.884], [-2.981, 3.094, -13.886], [-10.018, 10.045, -13.802], [-0.264, 2.458, -13.766], [1.846, 4.48, -13.772], [-3.833, 5.71, -13.691], [-7.141, 9.37, -13.688], [-0.946, 5.101, -13.694], [-6.577, 6.586, -13.664], [-4.444, 8.538, -13.666], [-9.305, 7.354, -13.648], [-1.63, 7.859, -13.692], [-7.951, 12.191, -13.403], [-0.407, 6.57, -11.949], [-8.278, 6.184, -11.867], [-8.173, 10.427, -11.854], [0.11, 1.38, -11.808], [-4.126, 6.825, -11.672], [-2.199, 1.996, -10.645], [-6.202, 6.279, -10.348], [-10.346, 10.375, -10.37], [-6.134, 10.429, -10.259], [-2.189, 6.297, -10.156], [-2.101, 4.051, -8.97], [2.023, 4.164, -8.974], [-10.395, 8.352, -8.822], [-6.258, 8.347, -8.808], [-6.241, 4.243, -8.769], [-0.048, 0.016, -7.453], [-4.166, 8.362, -7.34], [-8.33, 8.37, -7.328], [-0.034, 4.129, -7.441], [-4.127, 4.145, -7.375], [-0.008, 2.072, -5.924], [-8.35, 6.275, -5.876], [-8.357, 10.482, -5.91], [-0.0, 6.215, -5.926], [-4.16, 6.247, -5.901], [-6.262, 10.436, -4.428], [-2.087, 6.262, -4.428], [-6.262, 6.262, -4.428], [2.087, 2.087, -4.428], [-2.087, 2.087, -4.428], [-10.436, 8.349, -2.952], [-6.262, 4.174, -2.952], [-6.262, 8.349, -2.952], [2.087, 4.174, -2.952], [-2.087, 4.174, -2.952], [-4.174, 8.349, -1.476], [0.0, 4.174, -1.476], [-4.174, 4.174, -1.476], [-8.349, 8.349, -1.476], [0.0, 0.0, -1.476], [-8.349, 6.262, 0.0], [0.0, 6.262, 0.0], [-4.174, 6.262, 0.0], [-8.349, 10.436, 0.0], [0.0, 2.087, 0.0], [-2.087, 6.262, 1.476], [2.087, 2.087, 1.476], [-2.087, 2.087, 1.476], [-6.262, 6.262, 1.476], [-6.262, 10.436, 1.476], [-6.262, 4.174, 2.952], [2.087, 4.174, 2.952], [-2.087, 4.174, 2.952], [-6.262, 8.349, 2.952], [-10.436, 8.349, 2.952], [0.0, 4.174, 4.428], [-8.349, 8.349, 4.428], [0.0, 0.0, 4.428], [-4.174, 4.174, 4.428], [-4.174, 8.349, 4.428], [-0.016, 6.262, 5.877], [-8.305, 10.436, 5.927], [0.012, 2.072, 5.902], [-4.223, 6.269, 5.911], [-8.338, 6.269, 5.926], [2.114, 2.04, 7.377], [-6.282, 6.309, 7.453], [-6.22, 10.47, 7.443], [-2.104, 2.079, 7.34], [-2.112, 6.243, 7.33], [2.011, 4.154, 8.771], [-2.093, 4.169, 8.81], [-2.096, 8.308, 8.825], [-6.261, 8.411, 8.976], [-10.322, 8.362, 8.973], [-0.045, 0.104, 10.161], [-4.173, 4.048, 10.265], [-4.122, 8.255, 10.368], [-0.025, 4.116, 10.348], [-8.27, 8.456, 10.649], [-0.566, 2.041, 11.679], [-7.652, 6.142, 11.813], [-4.165, 6.088, 11.858], [0.074, 6.186, 11.873], [-8.664, 10.847, 11.958], [-5.935, 5.864, 13.409], [2.572, 3.71, 13.696], [-1.095, 7.215, 13.651], [-0.324, 4.486, 13.67], [-7.197, 11.383, 13.705], [-2.278, 2.354, 13.675], [-3.11, 5.051, 13.691], [0.548, 1.748, 13.7], [-6.575, 8.592, 13.78], [-8.728, 6.534, 13.768], [-3.789, 7.929, 13.8], [-9.363, 9.245, 13.901], [-0.082, 0.084, 15.9], [-7.053, 7.042, 15.946], [-1.462, 5.645, 15.881], [1.342, 4.894, 15.932], [-6.284, 4.302, 15.905], [-4.307, 6.306, 15.934], [-3.554, 3.575, 15.94], [-0.711, 2.879, 15.978], [1.987, 2.15, 16.029], [-4.963, 9.102, 16.027], [-9.88, 7.624, 16.032], [-7.732, 9.805, 16.052], [-0.971, 7.249, 18.186], [0.387, 1.682, 18.272], [-6.564, 8.617, 18.28], [-5.874, 5.839, 18.233], [-0.265, 4.48, 18.217], [-7.266, 11.415, 18.294], [-8.65, 6.546, 18.267], [-3.068, 5.169, 18.213], [2.503, 3.762, 18.255], [-3.765, 7.929, 18.252], [-2.365, 2.371, 18.228], [-9.352, 9.315, 18.318], [-5.4, 7.44, 20.511], [0.164, 6.066, 20.494], [-11.01, 8.825, 20.562], [-8.145, 8.128, 20.546], [-2.547, 6.745, 20.48], [-1.195, 1.164, 20.542], [-4.666, 4.675, 20.493], [0.884, 3.279, 20.528], [-6.079, 10.233, 20.545], [-7.452, 5.414, 20.517], [-1.867, 4.014, 20.491], [-8.863, 10.964, 20.556], [-5.848, 5.857, 22.762], [-0.282, 4.477, 22.789], [-7.278, 11.39, 22.835], [-8.647, 6.554, 22.797], [-3.051, 5.16, 22.75], [2.479, 3.749, 22.845], [-0.981, 7.245, 22.765], [0.388, 1.677, 22.825], [-6.555, 8.614, 22.806], [-3.752, 7.94, 22.741], [-2.368, 2.368, 22.773], [-9.344, 9.313, 22.829]]}}, {"contact_face": "(10-10)", "contact_strains_percent": [4.2, -4.3], "area_angstrom2": 104.6, "formula": "Hf22In48P52Pt72", "electron_barrier_eV": 0.38, "hole_barrier_eV": 0.95, "interface_energy_J_per_m2": 1.08, "rough_electron_barriers_at_the_semiconductors_upper_and_lower_faces_from_the_field_in_its_middle_eV": [0.57, 0.2], "k_mesh": [4, 2, 1], "largest_force_eV_per_angstrom": 0.072, "relaxation_settled": true, "thickest_mixed_layer_angstrom": 0.9, "contact_atoms": 94, "contact_atoms_over_3.6_angstrom_from_the_semiconductors": 58, "structure_from_the_learned_potential": {"lattice_angstrom": [[4.174, 4.174, 0.0], [-12.523, 12.523, 0.0], [-3.489, 3.524, 39.052]], "species": ["Pt", "Pt", "Pt", "Pt", "Pt", "Pt", "Pt", "Pt", "Pt", "Pt", "Hf", "Hf", "Pt", "Pt", "Pt", "Pt", "Hf", "Pt", "Hf", "Hf", "Pt", "Pt", "Hf", "Pt", "Pt", "Pt", "Pt", "P", "Pt", "P", "Pt", "P", "Pt", "P", "P", "P", "In", "In", "In", "In", "In", "In", "P", "P", "P", "P", "P", "P", "In", "In", "In", "In", "In", "In", "P", "P", "P", "P", "P", "P", "In", "In", "In", "In", "In", "In", "P", "P", "P", "P", "P", "P", "In", "In", "In", "In", "In", "In", "P", "P", "P", "P", "P", "P", "In", "In", "In", "In", "In", "In", "P", "P", "P", "P", "P", "P", "In", "In", "In", "In", "In", "In", "P", "P", "P", "P", "P", "P", "In", "In", "In", "In", "In", "In", "P", "P", "P", "P", "P", "P", "In", "In", "In", "In", "In", "In", "P", "P", "Pt", "Pt", "P", "P", "Pt", "Pt", "Pt", "Pt", "Pt", "Pt", "Pt", "Pt", "Hf", "Hf", "Pt", "Pt", "Pt", "Pt", "Hf", "Hf", "Pt", "Hf", "Hf", "Pt", "Pt", "Pt", "Pt", "Pt", "Pt", "Pt", "Hf", "Hf", "Pt", "Pt", "Pt", "Pt", "Pt", "Pt", "Pt", "Pt", "Pt", "Pt", "Pt", "Pt", "Hf", "Hf", "Pt", "Pt", "Pt", "Pt", "Pt", "Pt", "Pt", "Pt", "Hf", "Hf", "Hf", "Hf", "Pt", "Pt", "Pt", "Pt", "Hf", "Hf", "Pt", "Pt"], "cartesian_positions_angstrom": [[-6.596, 12.841, -16.614], [0.755, 1.353, -16.582], [-2.358, 4.481, -16.519], [-8.664, 10.741, -16.581], [2.812, 3.405, -16.582], [-0.289, 6.582, -16.515], [-3.471, 9.727, -16.485], [-5.555, 7.657, -16.476], [2.363, 6.001, -15.803], [-4.012, 12.323, -15.729], [0.238, 3.969, -15.653], [-6.143, 10.332, -15.613], [-10.144, 12.341, -14.98], [-8.201, 14.312, -14.98], [-3.893, 6.088, -14.847], [-1.854, 8.167, -14.781], [-3.278, 3.393, -14.16], [-4.549, 8.709, -14.142], [-5.607, 13.881, -14.132], [3.939, 4.366, -14.144], [1.783, 2.404, -14.105], [-1.318, 5.53, -14.055], [-2.503, 10.76, -13.975], [-7.203, 9.241, -13.256], [1.409, 5.126, -13.231], [-5.162, 11.292, -13.166], [-7.816, 12.363, -13.136], [-4.762, 4.988, -12.873], [-0.814, 3.078, -12.759], [-8.252, 14.527, -12.451], [-10.546, 11.696, -12.336], [0.877, 1.471, -12.164], [-4.514, 7.122, -11.988], [-0.567, 5.237, -11.909], [-4.009, 9.478, -11.862], [-8.393, 10.588, -11.781], [1.971, 6.246, -10.684], [-6.091, 10.429, -10.5], [-2.54, 6.255, -10.404], [-9.99, 14.611, -10.337], [-6.225, 6.202, -10.234], [-10.408, 10.491, -9.983], [2.149, 4.248, -9.016], [-2.235, 4.076, -8.989], [-6.243, 12.451, -8.846], [-6.316, 8.383, -8.87], [-2.068, 8.263, -8.824], [-10.359, 12.643, -8.676], [-4.153, 12.516, -7.35], [-8.272, 12.521, -7.267], [-0.001, 8.275, -7.341], [-4.202, 8.33, -7.4], [4.129, 4.269, -7.364], [-0.052, 4.172, -7.573], [-8.344, 10.415, -5.873], [-8.334, 14.67, -5.911], [-4.177, 6.236, -5.917], [-4.18, 10.412, -5.91], [-0.005, 2.172, -5.935], [-0.003, 6.172, -5.931], [-6.262, 6.262, -4.428], [-6.262, 10.436, -4.428], [2.087, 6.262, -4.428], [-2.087, 6.262, -4.428], [-6.262, 14.611, -4.428], [-10.436, 14.611, -4.428], [-6.262, 8.349, -2.952], [-6.262, 12.524, -2.952], [-2.087, 4.174, -2.952], [-2.087, 8.349, -2.952], [-10.436, 12.524, -2.952], [2.087, 4.174, -2.952], [0.0, 8.349, -1.476], [-4.174, 8.349, -1.476], [4.174, 4.174, -1.476], [0.0, 4.174, -1.476], [-4.174, 12.524, -1.476], [-8.349, 12.524, -1.476], [-4.174, 6.262, 0.0], [-4.174, 10.436, 0.0], [0.0, 2.087, 0.0], [0.0, 6.262, 0.0], [-8.349, 10.436, 0.0], [-8.349, 14.611, 0.0], [2.087, 6.262, 1.476], [-2.087, 6.262, 1.476], [-6.262, 14.611, 1.476], [-10.436, 14.611, 1.476], [-2.087, 10.436, 1.476], [-6.262, 10.436, 1.476], [-2.087, 4.174, 2.952], [-2.087, 8.349, 2.952], [-10.436, 12.524, 2.952], [2.087, 4.174, 2.952], [-6.262, 8.349, 2.952], [-6.262, 12.524, 2.952], [4.174, 4.174, 4.428], [0.0, 4.174, 4.428], [-4.174, 12.524, 4.428], [-8.349, 12.524, 4.428], [0.0, 8.349, 4.428], [-4.174, 8.349, 4.428], [-0.004, 2.088, 5.899], [-0.063, 6.253, 5.89], [-8.339, 10.44, 5.908], [-8.282, 14.608, 5.872], [-4.195, 6.259, 5.921], [-4.16, 10.442, 5.925], [-6.239, 14.542, 7.417], [-10.368, 14.647, 7.294], [-2.083, 10.537, 7.446], [-6.259, 10.464, 7.402], [2.026, 6.254, 7.32], [-2.128, 6.202, 7.421], [-10.439, 12.56, 8.724], [-2.077, 8.343, 8.808], [2.088, 4.18, 8.806], [-2.049, 4.068, 8.894], [-6.361, 8.455, 8.962], [-6.177, 12.498, 8.96], [-8.405, 12.332, 10.223], [-4.152, 8.781, 10.26], [0.028, 0.426, 10.224], [0.121, 3.466, 10.29], [-0.008, 8.125, 10.324], [-8.378, 8.46, 10.824], [-4.542, 6.362, 11.488], [-8.265, 14.834, 11.48], [-8.734, 10.83, 12.383], [-4.078, 10.305, 12.442], [-0.467, 4.717, 12.442], [-6.414, 10.622, 12.632], [0.44, 1.746, 12.552], [-6.881, 13.142, 12.682], [-5.98, 8.073, 12.699], [-0.71, 7.031, 12.66], [-2.85, 5.04, 12.654], [2.572, 3.64, 12.649], [-11.398, 11.64, 13.341], [-1.394, 9.602, 13.363], [-3.29, 7.671, 13.46], [-9.564, 13.582, 13.444], [-1.225, 3.352, 14.208], [0.939, 5.357, 14.22], [-5.364, 11.691, 14.465], [-7.46, 9.552, 14.475], [-0.627, 0.668, 14.985], [-3.826, 3.874, 15.052], [1.382, 2.731, 15.052], [-10.078, 10.107, 15.159], [-6.927, 6.965, 15.167], [-1.707, 5.978, 15.116], [-4.835, 9.084, 15.213], [-7.986, 12.16, 15.21], [-8.537, 14.746, 15.917], [-4.292, 6.495, 15.938], [-2.243, 8.547, 15.938], [-10.572, 12.696, 15.925], [-0.148, 4.352, 16.701], [-6.414, 10.629, 16.89], [-2.231, 2.257, 16.688], [-8.502, 8.533, 16.896], [-2.758, 4.872, 17.535], [-9.038, 11.135, 17.64], [0.362, 1.732, 17.521], [-5.89, 8.008, 17.635], [-0.654, 6.98, 17.546], [-6.934, 13.246, 17.64], [2.455, 3.829, 17.51], [-3.788, 10.107, 17.641], [-3.268, 7.489, 18.364], [-9.553, 13.744, 18.361], [-5.351, 5.411, 18.406], [-11.643, 11.66, 18.403], [0.919, 5.413, 19.158], [-5.355, 11.687, 19.302], [-1.218, 3.28, 19.156], [-7.47, 9.565, 19.304], [-3.798, 3.821, 20.011], [-10.065, 10.101, 20.112], [-0.678, 0.701, 19.981], [-6.931, 6.97, 20.092], [-1.707, 5.912, 19.988], [-7.989, 12.19, 20.103], [1.41, 2.782, 19.98], [-4.837, 9.062, 20.075], [-4.323, 6.426, 20.866], [-10.616, 12.691, 20.881], [-2.22, 8.531, 20.87], [-8.492, 14.816, 20.88], [-2.229, 2.282, 21.691], [-8.504, 8.558, 21.825], [-0.152, 4.33, 21.645], [-6.402, 10.632, 21.815]]}, "structure_relaxed_in_r2scan": {"lattice_angstrom": [[4.174, 4.174, 0.0], [-12.523, 12.523, 0.0], [-3.489, 3.517, 38.987]], "species": ["Pt", "Pt", "Pt", "Pt", "Pt", "Pt", "Pt", "Pt", "Pt", "Pt", "Hf", "Hf", "Pt", "Pt", "Pt", "Pt", "Hf", "Pt", "Hf", "Hf", "Pt", "Pt", "Hf", "Pt", "Pt", "Pt", "Pt", "P", "Pt", "P", "Pt", "P", "Pt", "P", "P", "P", "In", "In", "In", "In", "In", "In", "P", "P", "P", "P", "P", "P", "In", "In", "In", "In", "In", "In", "P", "P", "P", "P", "P", "P", "In", "In", "In", "In", "In", "In", "P", "P", "P", "P", "P", "P", "In", "In", "In", "In", "In", "In", "P", "P", "P", "P", "P", "P", "In", "In", "In", "In", "In", "In", "P", "P", "P", "P", "P", "P", "In", "In", "In", "In", "In", "In", "P", "P", "P", "P", "P", "P", "In", "In", "In", "In", "In", "In", "P", "P", "P", "P", "P", "P", "In", "In", "In", "In", "In", "In", "P", "P", "Pt", "Pt", "P", "P", "Pt", "Pt", "Pt", "Pt", "Pt", "Pt", "Pt", "Pt", "Hf", "Hf", "Pt", "Pt", "Pt", "Pt", "Hf", "Hf", "Pt", "Hf", "Hf", "Pt", "Pt", "Pt", "Pt", "Pt", "Pt", "Pt", "Hf", "Hf", "Pt", "Pt", "Pt", "Pt", "Pt", "Pt", "Pt", "Pt", "Pt", "Pt", "Pt", "Pt", "Hf", "Hf", "Pt", "Pt", "Pt", "Pt", "Pt", "Pt", "Pt", "Pt", "Hf", "Hf", "Hf", "Hf", "Pt", "Pt", "Pt", "Pt", "Hf", "Hf", "Pt", "Pt"], "cartesian_positions_angstrom": [[-6.615, 12.851, -16.59], [0.749, 1.398, -16.564], [-2.366, 4.508, -16.513], [-8.668, 10.766, -16.566], [2.788, 3.428, -16.562], [-0.301, 6.58, -16.504], [-3.496, 9.744, -16.446], [-5.566, 7.69, -16.456], [2.339, 6.026, -15.826], [-4.019, 12.34, -15.768], [0.218, 3.968, -15.603], [-6.168, 10.337, -15.59], [-10.148, 12.375, -14.968], [-8.225, 14.326, -14.962], [-3.905, 6.116, -14.852], [-1.855, 8.175, -14.78], [-3.257, 3.417, -14.151], [-4.574, 8.73, -14.099], [-5.604, 13.885, -14.173], [3.949, 4.429, -14.171], [1.797, 2.43, -14.014], [-1.339, 5.548, -14.063], [-2.513, 10.783, -13.996], [-7.236, 9.221, -13.242], [1.42, 5.174, -13.171], [-5.222, 11.312, -13.194], [-7.856, 12.374, -13.137], [-4.734, 5.029, -12.891], [-0.751, 3.174, -12.731], [-8.344, 14.526, -12.457], [-10.602, 11.62, -12.358], [0.738, 1.478, -12.114], [-4.439, 7.125, -11.945], [-0.582, 5.357, -11.91], [-4.002, 9.509, -11.869], [-8.4, 10.62, -11.792], [2.012, 6.268, -10.666], [-6.083, 10.388, -10.525], [-2.53, 6.23, -10.329], [-10.051, 14.589, -10.374], [-6.212, 6.199, -10.269], [-10.327, 10.451, -9.991], [2.163, 4.227, -9.026], [-2.209, 4.069, -8.943], [-6.241, 12.414, -8.857], [-6.314, 8.368, -8.888], [-2.053, 8.279, -8.825], [-10.349, 12.62, -8.709], [-4.154, 12.506, -7.355], [-8.276, 12.514, -7.274], [0.003, 8.281, -7.32], [-4.196, 8.326, -7.418], [4.147, 4.248, -7.375], [-0.016, 4.16, -7.557], [-8.345, 10.407, -5.875], [-8.334, 14.659, -5.909], [-4.175, 6.246, -5.912], [-4.179, 10.406, -5.911], [-0.001, 2.153, -5.93], [-0.003, 6.169, -5.922], [-6.262, 6.262, -4.428], [-6.262, 10.436, -4.428], [2.087, 6.262, -4.428], [-2.087, 6.262, -4.428], [-6.262, 14.611, -4.428], [-10.436, 14.611, -4.428], [-6.262, 8.349, -2.952], [-6.262, 12.524, -2.952], [-2.087, 4.174, -2.952], [-2.087, 8.349, -2.952], [-10.436, 12.524, -2.952], [2.087, 4.174, -2.952], [0.0, 8.349, -1.476], [-4.174, 8.349, -1.476], [4.174, 4.174, -1.476], [0.0, 4.174, -1.476], [-4.174, 12.524, -1.476], [-8.349, 12.524, -1.476], [-4.174, 6.262, 0.0], [-4.174, 10.436, 0.0], [0.0, 2.087, 0.0], [0.0, 6.262, 0.0], [-8.349, 10.436, 0.0], [-8.349, 14.611, 0.0], [2.087, 6.262, 1.476], [-2.087, 6.262, 1.476], [-6.262, 14.611, 1.476], [-10.436, 14.611, 1.476], [-2.087, 10.436, 1.476], [-6.262, 10.436, 1.476], [-2.087, 4.174, 2.952], [-2.087, 8.349, 2.952], [-10.436, 12.524, 2.952], [2.087, 4.174, 2.952], [-6.262, 8.349, 2.952], [-6.262, 12.524, 2.952], [4.174, 4.174, 4.428], [0.0, 4.174, 4.428], [-4.174, 12.524, 4.428], [-8.349, 12.524, 4.428], [0.0, 8.349, 4.428], [-4.174, 8.349, 4.428], [-0.003, 2.088, 5.901], [-0.046, 6.253, 5.897], [-8.332, 10.441, 5.909], [-8.288, 14.605, 5.873], [-4.166, 6.258, 5.921], [-4.154, 10.44, 5.919], [-6.24, 14.547, 7.411], [-10.37, 14.648, 7.309], [-2.062, 10.506, 7.428], [-6.246, 10.456, 7.401], [2.038, 6.258, 7.343], [-2.103, 6.171, 7.444], [-10.439, 12.551, 8.728], [-2.071, 8.338, 8.808], [2.11, 4.176, 8.835], [-2.013, 4.049, 8.946], [-6.316, 8.426, 8.954], [-6.159, 12.503, 8.962], [-8.402, 12.297, 10.206], [-4.112, 8.801, 10.272], [0.058, 0.346, 10.276], [0.178, 3.466, 10.367], [-0.021, 8.168, 10.344], [-8.323, 8.42, 10.752], [-4.502, 6.405, 11.465], [-8.272, 14.731, 11.463], [-8.726, 10.815, 12.391], [-4.115, 10.316, 12.475], [-0.526, 4.79, 12.429], [-6.436, 10.627, 12.665], [0.451, 1.71, 12.552], [-6.844, 13.124, 12.724], [-6.052, 8.127, 12.726], [-0.736, 7.068, 12.688], [-2.872, 5.022, 12.697], [2.58, 3.671, 12.688], [-11.421, 11.611, 13.33], [-1.392, 9.656, 13.369], [-3.311, 7.69, 13.423], [-9.578, 13.585, 13.417], [-1.214, 3.368, 14.211], [0.902, 5.376, 14.226], [-5.383, 11.671, 14.509], [-7.487, 9.592, 14.522], [-0.658, 0.679, 14.979], [-3.82, 3.877, 15.057], [1.387, 2.73, 15.026], [-10.107, 10.104, 15.152], [-6.936, 6.992, 15.154], [-1.727, 5.996, 15.116], [-4.838, 9.083, 15.197], [-8.016, 12.181, 15.208], [-8.572, 14.738, 15.915], [-4.291, 6.52, 15.917], [-2.244, 8.57, 15.909], [-10.601, 12.692, 15.903], [-0.153, 4.356, 16.672], [-6.426, 10.636, 16.886], [-2.239, 2.268, 16.704], [-8.514, 8.542, 16.916], [-2.761, 4.88, 17.515], [-9.051, 11.142, 17.636], [0.352, 1.748, 17.504], [-5.896, 8.022, 17.616], [-0.663, 6.981, 17.525], [-6.951, 13.246, 17.63], [2.432, 3.838, 17.49], [-3.799, 10.116, 17.626], [-3.271, 7.5, 18.305], [-9.575, 13.749, 18.317], [-5.357, 5.413, 18.36], [-11.665, 11.666, 18.356], [0.915, 5.43, 19.142], [-5.35, 11.71, 19.287], [-1.234, 3.284, 19.14], [-7.492, 9.562, 19.291], [-3.807, 3.834, 19.987], [-10.082, 10.109, 20.089], [-0.689, 0.706, 19.95], [-6.933, 6.981, 20.056], [-1.715, 5.921, 19.948], [-8.002, 12.194, 20.07], [1.394, 2.788, 19.938], [-4.841, 9.073, 20.037], [-4.335, 6.438, 20.806], [-10.635, 12.696, 20.824], [-2.23, 8.54, 20.807], [-8.509, 14.818, 20.826], [-2.241, 2.292, 21.679], [-8.515, 8.561, 21.792], [-0.161, 4.347, 21.614], [-6.41, 10.657, 21.773]]}}], "notes_on_the_results": {"notes": ["in cell 1 the two interfaces together are rich in the semiconductor's anions, as the search could choose among a face's endings and add atoms; a real contact with fewer to draw on could have another barrier", "the search could add or remove atoms at the chemical potentials given, as if from a reservoir, and the interface energy includes what that gained; had the two crystals been their only source, with pure elements left over, the same cells would give 1.43 J/m², or less if those elements reacted in turn"]}, "run_times": ["structure search with the learned potential PET-MAD, 2 runs (169 to 194 atoms): 1,037 to 1,179 s each on 16 vCPUs (AMD EPYC).", "r²SCAN relaxation in our DFT code, 2 runs (169 to 194 atoms): 406 to 693 s each on 16 vCPUs (Intel Xeon).", "r²SCAN single point in our DFT code (169 atoms): 575 s on 60 vCPUs (AMD EPYC).", "r²SCAN single point in our DFT code (194 atoms): 125 s on 60 vCPUs (AMD EPYC)."]}